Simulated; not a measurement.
{"formula": "Ca3N2", "space_group": "R-3c", "property": "point defect", "of": {"defect": "N vacancy"}, "method": {"name": "r²SCAN supercell at one k-point, searched from several starting structures in PBEsol, corrected for its size, and set against HSE06's band edges", "program": "VASP 6.6.1, with our DFT code for the band edges and the permittivity, and pydefect 0.10.1 for the correction", "known_error": "Seven anion vacancies' levels were 0.6 eV from measured ones on average; formation energies were 0.5 eV off for Schottky and Frenkel pairs, nearly all in halides, and a like calculation of neutral oxygen vacancies was 0.8 eV off."}, "notes": ["Charges from +3 to +1 were calculated, in a supercell of 60 atoms whose images lie 10.9 Å apart. There, at one mean-value k-point, away from Γ, VASP relaxed five defect structures with PBEsol, and then, with r²SCAN, the best at each charge that the defect held. A relaxation stops, often at its first step in the second functional, once it is predicted to gain under 4 meV more in the first or 8 meV in the second, and that gain is counted. One that runs out of steps may have up to 50 meV left. The size correction (after Kumagai and Oba) uses a static permittivity of 13 to 20 by axis.", "The remaining notes are on the crystal's structure and ground state.", "A real form can lie above another if it is made at high pressure or temperature. DFT can also misrank two forms, as r²SCAN puts rutile above anatase, and hcp Co above bcc.", "The gap in r²SCAN is typically 20 to 30% too narrow, by our tests."], "caution": "Some of these results are doubtful; see the notes after them.", "values": {"host_band_gap_eV": 1.72, "stable_charges": [2, 1, 0], "further_charges_may_be_stable": true, "transition_levels": [{"charges": "+2/+1", "above_valence_band_eV": 0.95, "below_conduction_band_eV": 0.76}, {"charges": "+1/0", "above_valence_band_eV": 1.7, "below_conduction_band_eV": 0.02, "kind": "shallow donor"}], "formation_energy_with_fermi_level_at_valence_band_top_eV": {"+3": -0.36, "+2": -1.32, "+1": -0.37, "0": 1.33}, "formation_energy_with_fermi_level_in_mid_gap_eV": 0.39, "growth_for_these_energies": {"favours_the_defect": "most", "chemical_potentials_from_elements_at_0_K_eV": {"N": -1.28}, "in_equilibrium_with": ["solid Ca₂N from the Materials Project"]}, "opposite_growth": {"chemical_potentials_from_elements_at_0_K_eV": {"N": -1.03}, "in_equilibrium_with": ["N₂ gas at 1000 K and 1 bar"], "adds_to_formation_energy_eV": 0.25}, "unpaired_electrons": {"+2": 1, "+1": 0}, "capture_of_a_carrier": {"charge_before": 1, "captures": "hole", "zero_phonon_line_eV": 0.95, "relaxation_energy_eV": 0.29, "mean_phonon_energy_meV": 44, "huang_rhys_factor": 6.5, "classical_barrier_to_nonradiative_capture_eV": 0.39, "emission_peak_if_radiative_eV": 0.67, "emission_width_at_300_K_eV": 0.32}}, "structure": {"cell": {"a": 6.162, "c": 16.507}, "sites": [["Ca", "18e", 0.2991, 0, 0.25], ["N", "12c", 0, 0, 0.1461]], "relaxed_in": "r²SCAN", "starting_structure": "a calculated one from the Materials Project"}, "ground_state": {"method": "r²SCAN", "program": "our DFT code", "energy_above_hull_meV_per_atom": 17, "magnetic_order": "none"}, "notes_on_the_results": {"notes": ["Aligned by the mean electrostatic potential, HSE06's valence-band top lies 0.50 eV below r²SCAN's, and its conduction-band bottom 0.01 eV above r²SCAN's, whose gap is 1.21 eV with the supercell's settings. Unless it is said below, a deep level stays put while those edges move, so its depth changes by that edge's shift.", "The level (+1/0) is shallow: no supercell had that charge, and a hydrogen-like model with a calculated band mass of 0.3 free-electron masses binds it by roughly 0.018 eV.", "At a charge of +2, with one unpaired electron, its 6 nearest Ca (at first 2.40 to 2.52 Å away) move about 0.15 Å outwards. At a charge of +1, its 6 nearest Ca (at first 2.40 to 2.52 Å away) move about 0.15 Å outwards.", "At a charge of +1 the defect can capture a hole from the valence-band top, which frees 0.95 eV. The atoms then move, by 1.2 amu^½ Å in mass-weighted distance, and give 0.29 eV to phonons, so the emission peaks at 0.67 eV. Of that relaxation, 0.16 eV is the correction for the cell's size, mostly for the ions' polarisation beyond it. The motion and its forces are only those within the cell. By the forces that set off that motion, the phonons' mean energy is 44 meV, and so the Huang–Rhys factor is 6.5. That makes the band 0.26 eV wide at half its height in the cold, and 0.32 eV at 300 K. The two states' parabolas cross 0.39 eV up, which is the classical barrier to capture without light. Any error in HSE06's gap passes into these energies. Stiff modes rule the phonons' mean energy, so the Huang–Rhys factor is a lower bound. In our tests in GaN, this method's emission peaks were 0.15 to 0.9 eV too low.", "No run was made at a charge of 0, so a deeper state there isn't ruled out. No run was made at a negative charge, since the search stops where PBEsol shows no level of the defect's own for more electrons, so such a state isn't ruled out.", "N₂ is taken as no richer than at 1000 K and 1 bar, and all else is at 0 K. With the Fermi level less than 0.66 eV above the valence-band top its energy is below zero, so it would form until it had pushed the Fermi level back.", "At a charge of +3, where it isn't stable, the last carriers may be the band's own, which only so small a cell holds near the defect.", "The remaining notes are on the crystal's structure and ground state.", "The crystal lies 17 meV per atom above another structure of this formula, one from the Materials Project in space group Ia-3."]}, "run_times": {"this_property": ["Our DFT code, r²SCAN single point (10 atoms, 4×4×4 k-mesh): 5 s on 4 vCPUs (Intel Xeon 6975P-C).", "Our DFT code, HSE06 single point with band energies (10 atoms, 108 k-points, bands at 1 k-point): 48 s on 16 vCPUs (Intel Xeon).", "Our DFT code, r²SCAN single point with band energies (10 atoms, 100 k-points, bands at 4 k-points): 6 s on 4 vCPUs (Intel Xeon).", "Our DFT code, r²SCAN DFPT Γ-point phonons, permittivity and Born charges with their ground state (10 atoms, 5×5×5 k-mesh, further k-points of its own for the field's response): 27 s on 16 vCPUs (AMD EPYC).", "pydefect, finite-size charge corrections, 10 runs: 2 s each on 4 vCPUs, summing to 20 s.", "Its runs, timed or not, include those on the perfect crystal, and any on an element, but not those behind its hull of competing phases."]}}